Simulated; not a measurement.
{"formula": "Sc4Pt5Cu", "space_group": "P4/mmm", "property": "Bader charges", "method": {"name": "r²SCAN, with Bader's analysis of the density", "program": "our DFT code", "known_error": "In our tests on over 100 crystals, our DFT code's and VASP's mean charges of an element differed by 0.01 e in the median, and by about 0.3 e at most, in perchlorates, where our DFT code's match a calculation with all the electrons."}, "notes": ["Sites are numbered by element in the order of the structure's list, and are given only where an element's atoms differ by 0.05 e or more.", "A Bader charge is not an oxidation state: in a salt it's usually smaller, and in an alloy it also counts how the atoms share the space.", "Our own script averages the atoms' charges, and gives any maximum of the density on a bond between two like atoms of a non-metal or metalloid to those atoms.", "Electrons between the atoms, as in an electride, count as an atom's unless the density has a maximum there.", "The values leave out spin–orbit coupling."], "structure": {"cell": {"a": 3.368, "c": 14.766}, "sites": [["Sc", "2g", 0, 0, 0.1055], ["Sc", "2g", 0, 0, 0.3177], ["Pt", "1c", 0.5, 0.5, 0], ["Pt", "2h", 0.5, 0.5, 0.2065], ["Pt", "2h", 0.5, 0.5, 0.409], ["Cu", "1b", 0, 0, 0.5]], "relaxed_in": "r²SCAN", "starting_structure": "a calculated one from the Alexandria database"}, "values": {"mean_charges_e": {"Sc": 1.68, "Pt": -1.38, "Cu": 0.21}, "charges_of_unlike_sites_e": {"Pt1": -1.64, "Pt2": -1.59, "Pt3": -1.05}, "mean_basin_volumes_Å3": {"Sc": 9.8, "Pt": 23.3, "Cu": 11.7}}, "ground_state": {"method": "r²SCAN", "program": "our DFT code", "energy_above_hull_meV_per_atom": 29, "magnetic_order": "none"}, "run_times": {"this_property": ["Our DFT code, r²SCAN single point with Bader charges (10 atoms, 512 k-points): 31 s on 4 vCPUs (AMD EPYC)."]}}